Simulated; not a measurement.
{"formula": "Rb2CrI2Cl2", "space_group": "Cmce", "property": "refractive index and optical absorption", "method": {"name": "r²SCAN+U+rVV10 by independent particles, moved to HSE06's gap, without excitons, local fields, phonons or spin–orbit coupling", "program": "dft", "known_error": "We have no test on magnets, and in our tests on 54 other crystals with direct gaps over 1.2 eV, it missed the refractive index measured below the gap by 3% on average."}, "notes": ["The onsets share the error of HSE06's gap. In our tests on 44 magnetic insulators of 3d metals, HSE06 missed the measured gap, mostly an edge of absorption, by 0.7 eV on average, and was usually too wide.", "Coordinates of k are in the reciprocal axes of the conventional cell.", "The remaining notes are on the crystal's structure and ground state.", "In our tests on five chlorides and bromides, the gap in r²SCAN with a U was up to 1.5 eV too narrow.", "r²SCAN+U+rVV10 can choose the wrong magnetic order, or give one to a crystal that really has none."], "caution": "Some of these results are doubtful; see the notes after them.", "structure": {"cell": {"a": 17.417, "b": 7.324, "c": 7.324}, "sites": [["Rb", "8d", 0.3733, 0, 0], ["Cr", "4a", 0, 0, 0], ["I", "8d", 0.162, 0, 0], ["Cl", "8f", 0, 0.2311, 0.2311]], "relaxed_in": "r²SCAN+U+rVV10 (U = 1 eV on Cr)", "starting_structure": "a calculated one from the Materials Project"}, "values": {"refractive_index_at_long_wavelengths": 1.85, "electronic_permittivity": 3.41, "refractive_index_at_589_nm": 1.94, "refractive_index_at_589_nm_by_polarisation": {"along a": 1.9, "along b": 1.96, "along c": 1.96}, "birefringence_at_long_wavelengths": 0.003, "birefringence_at_589_nm": 0.066, "abbe_number": 7.5, "onset_of_direct_absorption_at_1_per_μm_eV": 2.89, "onset_above_band_gap_eV": 0.0, "onset_of_direct_absorption_at_10_per_μm_eV": 2.96, "direct_absorption_at_589_nm_per_μm": 0, "efficiency_of_an_ideal_solar_cell_0.5_μm_thick_by_direct_absorption_percent": 5.7}, "ground_state": {"method": "r²SCAN+U+rVV10", "program": "dft", "energy_above_hull_meV_per_atom": 0, "magnetic_order": "ferromagnetic", "kind_of_order_is_decided_in_this_method": false}, "notes_on_the_results": {"notes": ["Every transition is moved up by 1.50 eV, which makes the least direct gap 2.89 eV, as in HSE06. That is also its band gap.", "The transition across r²SCAN+U+rVV10's least direct gap, at a point near k = (1, 0.34, 0), is weak: its Kane energy 2|p|²/m is 0.32 eV, as a mean over polarisations (0.00 along a, 0.00 along b and 0.96 along c). The first transition at that point whose mean Kane energy is 1 eV or more lies 2.22 eV higher. But absorption is strong just above that gap, so the transition across the least direct gap doesn't describe the edge.", "Some polarisation reaches 1 per μm at 2.89 eV, and at 3.72 eV all of them do, a spread of 0.83 eV. By axis, it is first reached at 3.72 eV along a, 2.91 eV along b and 2.89 eV along c. In between, the strongest absorption falls back to 2.0 per μm, at 3.71 eV.", "Up to 10 eV, the mean ε₂, smoothed by 0.1 eV, has peaks of 2.9 at 3.1 eV, 0.97 at 4.7 eV, 0.85 at 5.3 eV and 4.5 at 8.5 eV.", "Sunlight (AM1.5G) offers 2.5 mA/cm² above the band gap of 2.89 eV, of which a film 500 nm thick on a mirror, with no reflection at its front, absorbs 2.4. With only the radiative loss of a perfect absorber with that gap, a film's efficiency would be 5.7%. That is as uncertain as the absorption near the edge.", "The shift exceeds the gap that it corrects, so the strength of the absorption near the edge is uncertain. Where that absorption is strong, the index is uncertain too, even at long wavelengths. In a magnet one shift for all transitions is crude, and those within an ion's own shell, which colour many such crystals, are missing. If p, d or f levels of I form a band edge, spin–orbit coupling mixes them, which can brighten a weak or forbidden transition, though not one that parity forbids, and can shrink the spread between polarisations.", "The remaining notes are on the crystal's structure and ground state.", "Learned potentials relaxed some other structures of this formula and put them higher, and DFT didn't calculate them, so one may still be lower.", "The magnetic order is undecided, since the lowest states are too close to rank with confidence.", "The gap depends on the order: in r²SCAN+U+rVV10 and on the same k-points, another state, with opposed spins and no net moment, has a gap that is 0.09 eV wider."]}, "run_times": {"this_property": ["HSE06 single point with band energies, 2 runs (14 atoms, 3×3×3 k-mesh, spin-polarised): 38 s (bands at 7 k-points) and 42 s (bands at 1 k-point) on 16 vCPUs (AMD EPYC).", "r²SCAN+U+rVV10 single point with independent-particle optics (14 atoms, 96 k-points, 48-point k-mesh for the optics, 175 bands, k·p interpolation between the k-points, spin-polarised): 60 s on 16 vCPUs (AMD EPYC).", "r²SCAN+U+rVV10 single point with independent-particle optics (14 atoms, 96 k-points, 1 k-point for the optics, 34 empty bands, spin-polarised): 72 s on 16 vCPUs (Intel Xeon).", "Together these used 57 vCPU-minutes."]}}